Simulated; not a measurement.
{"formula": "PuPtH6", "space_group": "R-3m", "property": "band gap", "method": {"name": "HSE06, without phonons or spin–orbit coupling", "program": "dft", "known_error": "In our tests HSE06 closed several narrow gaps, of up to 0.3 eV, and an optical one of 0.75 eV. A zero can also be false where the real crystal has a lower symmetry."}, "notes": ["The run keeps the crystal's symmetry, so it could miss a gap that needs orbitals or charges to order.", "The remaining notes are on the crystal's structure and ground state.", "A partly filled 5f shell has several states in r²SCAN, and a calculation can end in one that is up to 0.1 eV per atom above the lowest, with another gap and another ranking of the magnetic orders. In our tests, r²SCAN's volumes for metals with moments on plutonium ran from 6% too small to 10% too large.", "The ground state's moments on plutonium are the spins alone, without the orbital moments that spin–orbit coupling brings. The real moments on plutonium, and their order, may be quite different, and in many such metals they vanish.", "DFT can miss strong correlation in the 5f bands of plutonium, so the real states at the Fermi level may be quite different.", "r²SCAN can give a metal moments that are too large, or that the real one lacks, and can choose the wrong order."], "values": {"band_gap_eV": 0.0}, "structure": {"cell": {"a": 4.612, "c": 12.225}, "sites": [["Pu", "3a", 0, 0, 0], ["Pt", "3b", 0, 0, 0.5], ["H", "18h", 0.1621, 0.8379, 0.2428]], "relaxed_in": "r²SCAN", "starting_structure": "a calculated one from the Alexandria database"}, "ground_state": {"method": "r²SCAN", "program": "dft", "energy_above_hull_meV_per_atom": 0, "band_gap_eV": 0.0, "band_gap_with_spin_orbit_eV": 0.0, "magnetic_order": "antiferromagnetic"}, "notes_on_the_results": {"notes": ["The valence and conduction bands overlap, by at least 0.42 eV.", "The remaining notes are on the crystal's structure and ground state.", "Spin–orbit coupling takes the ground state's density of states at the Fermi level from 0.24 to 0.46 per eV per atom."]}, "run_times": {"this_property": ["HSE06 single point with band energies, 2 runs (16 atoms, 96 k-points, bands at 10 k-points, spin-polarised): 8.2 to 14 min each on 16 vCPUs.", "PBEsol+U single point, 3 runs (16 atoms, 18 k-points, spin-polarised): 8 to 15 s each on 4 vCPUs (Intel Xeon), summing to 33 s.", "PBEsol+U search for the lowest filling of the orbitals (16 atoms, 18 k-points, spin-polarised, light settings): 30 s on 4 vCPUs (Intel Xeon).", "Together these used 6.1 vCPU-hours."]}}